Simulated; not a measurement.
{"formula": "Cs3SrMn2Cl9", "space_group": "P-3m1", "property": "effective masses", "method": {"name": "r²SCAN+U+rVV10 without spin–orbit coupling or phonons, as the bare bands' conductivity masses, averaged over each edge's carriers at 300 K", "program": "The DFT code and BoltzTraP2 26.3.1"}, "notes": ["A carrier's mass is the harmonic mean over directions.", "The distance to the next band is the least at one k-point, among the states within 0.1 eV of the edge.", "Spin–orbit coupling splits a degenerate valence top, and can make the holes' density-of-states mass lighter.", "The moments are held in their order, which a real crystal may have lost at 300 K. Another order, even of nearly the same energy, can halve or double a heavy mass.", "These masses can depend strongly on the U, and with the same U two codes differed by a quarter in one of our tests. Real carriers in such a crystal may hop as small polarons, which are left out.", "The remaining notes are on the crystal's structure and ground state.", "In our tests on five chlorides and bromides, the gap in r²SCAN with a U was up to 1.5 eV too narrow.", "r²SCAN+U+rVV10 can choose the wrong magnetic order, or give one to a crystal that really has none."], "caution": "Some of these results are doubtful; see the notes after them.", "structure": {"cell": {"a": 7.417, "c": 9.138}, "sites": [["Cs", "1a", 0, 0, 0], ["Cs", "2d", "1/3", "2/3", 0.3273], ["Sr", "1b", 0, 0, 0.5], ["Mn", "2d", "1/3", "2/3", 0.8456], ["Cl", "3e", 0.5, 0, 0], ["Cl", "6i", 0.1758, 0.8242, 0.682]], "relaxed_in": "r²SCAN+U+rVV10 (U = 1.7 eV on Mn)", "starting_structure": "a calculated one from the Alexandria database"}, "values": {"electron_mass_mₑ": 6.5, "electron_masses_by_direction_mₑ": {"in the ab plane": 4.7, "along c": 28}, "electron_density_of_states_mass_mₑ": 10, "effective_density_of_conduction_states_at_300_K_per_cm3": 8.3e+20, "conduction_bottom_at": "Γ", "distance_to_the_next_conduction_band_of_its_spin_eV": 0.0, "hole_mass_mₑ": 8.5, "hole_masses_by_direction_mₑ": {"in the ab plane": 6.6, "along c": 20}, "hole_density_of_states_mass_mₑ": 13, "effective_density_of_valence_states_at_300_K_per_cm3": 1.2e+21, "valence_top_at": "A", "distance_to_the_next_valence_band_of_its_spin_eV": 0.0}, "ground_state": {"method": "r²SCAN+U+rVV10", "program": "dft", "energy_above_hull_meV_per_atom": 13, "magnetic_order": "antiferromagnetic"}, "notes_on_the_results": {"notes": ["Two bands of one spin meet at the valence top, to within 5 meV."], "on_the_method": {"known_error": "We have no test on magnets or on bands as narrow as its electrons' and holes', whose masses depend strongly on the functional and the U, and whose real carriers often hop as small polarons."}}, "run_times": {"this_property": ["r²SCAN+U+rVV10 single point with band energies, 5 runs (15 atoms, 100 k-points, spin-polarised): from 23 s (bands at 24 k-points) to 2.0 min (bands at 320 k-points) on 16 vCPUs (Intel Xeon), summing to 6.2 min.", "BoltzTraP2, band interpolation and Boltzmann transport (15 atoms, 12 bands, 262 irreducible k-points): 5 s on 4 vCPUs (AMD EPYC).", "Together these used 1.7 vCPU-hours."]}}